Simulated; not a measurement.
{"formula": "Ba2Cu7Al12", "space_group": "P-6", "property": "electric field gradients and quadrupole couplings", "method": {"name": "r²SCAN", "program": "dft", "known_error": "In our tests on 74 crystals, 83 quadrupole couplings of various elements lay typically 10% from the measured ones, and within 25% four times in five, though small ones can be far off."}, "caution": "Some of these results are doubtful; see the notes after them.", "values": {"sites": null}, "structure": {"cell": {"a": 10.12, "c": 4.062}, "sites": [["Ba", "1a", 0, 0, 0], ["Ba", "1d", "1/3", "2/3", 0.5], ["Cu", "1e", "2/3", "1/3", 0], ["Cu", "3j", 0.0473, 0.441, 0], ["Cu", "3k", 0.2654, 0.2362, 0.5], ["Al", "3j", 0.1062, 0.722, 0], ["Al", "3j", 0.3861, 0.1908, 0], ["Al", "3k", 0.0349, 0.2837, 0.5], ["Al", "3k", 0.5471, 0.4278, 0.5]], "relaxed_in": "r²SCAN", "starting_structure": "a calculated one from the Alexandria database"}, "ground_state": {"method": "r²SCAN", "program": "dft", "energy_above_hull_meV_per_atom": 89, "magnetic_order": "none"}, "notes_on_the_results": {"notes": ["The gradients are for atoms at rest. Vzz is the tensor's principal value of largest size, in 10²¹ V/m², and η its asymmetry. C_Q is the size of eQVzz/h, for ⁶³Cu, which has spin 3/2 and Q = −220 mb (Stone, IAEA, INDC(NDS)-0833, 2021). A site's number counts its element's sites in the structure's order. None is given as a value, since a gradient at Cu didn't settle.", "The gradient at Cu1 didn't settle, since its Vzz of about +0.31 changes by 0.08 on a coarser mesh of k-points.", "At Cu2, Vzz = +2.64 at right angles to c and η = 0.86, so ⁶³Cu has C_Q = 14.0 MHz and its NQR line at 7.83 MHz.", "At Cu3, Vzz = +0.91 at right angles to c and η = 0.35, so ⁶³Cu has C_Q = 4.82 MHz and its NQR line at 2.46 MHz.", "By Löwdin's projections, Cu2's d orbitals hold 9.70 electrons, and dxy + dx²−y² − (dxz + dyz)/2 − dz² is −0.02, with z along the axis of Vzz; Cu3's d orbitals hold 9.69 electrons, and dxy + dx²−y² − (dxz + dyz)/2 − dz² is −0.02, with z along the axis of Vzz. These counts move charge from anions to cations, so they compare only between sites with like neighbours, and to about 0.03 electron. A positive imbalance makes Vzz more positive, but uneven p orbitals, which aren't counted, often outweigh it.", "Vzz at other sites: Ba1 −3.89, Ba2 −5.26, Al1 −1.57, Al2 −1.14, Al3 −0.60, Al4 −1.22 (with η = 0.87, so of unsure sign).", "At another element's site that isn't called unsure, a coarser mesh of k-points may change the gradient by up to a quarter, or by 0.04 × 10²¹ V/m² where it is small."]}, "run_times": {"this_property": ["r²SCAN single point with electric field gradients, 2 runs (21 atoms): 22 s (300 k-points) and 51 s (784 k-points) on 16 vCPUs (Intel Xeon).", "r²SCAN single point (21 atoms, 300 k-points): 19 s on 16 vCPUs (AMD EPYC).", "Together these used 25 vCPU-minutes."]}}